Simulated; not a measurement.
{"formula": "Ba6Y2Fe4O15", "space_group": "P2/c", "property": "electric field gradients and quadrupole couplings", "method": {"name": "r²SCAN+U (U = 2.5 eV on Fe)", "program": "dft", "known_error": "In our tests on 74 crystals, none a known magnet or with a U, 83 quadrupole couplings lay typically 10% from the measured ones, but small ones can be far off, and in four salts with nearly degenerate d orbitals Fe's Mössbauer splittings were mostly 1.6 to 3 times too large."}, "notes": ["The gradients are for atoms at rest. Vzz is the tensor's principal value of largest size. A coupling is the size of eQVzz/h, for the isotope's tabulated quadrupole moment Q (Stone, IAEA, INDC(NDS)-0833, 2021). A site's number counts its element's sites in the structure's order.", "The gradients are those of the magnetic state, whose order, uneven filling of the orbitals or slight distortion can give a site a gradient or an asymmetry that the structure's symmetry forbids. Where it makes a site's atoms differ, the largest is given. An NQR line leaves out the hyperfine field of that order, which would split it.", "The remaining notes are on the crystal's structure and ground state.", "In our tests on oxides, the gap in r²SCAN with a U missed measured ones by 0.5 eV on average, and was about as often too wide as too narrow.", "r²SCAN+U can choose the wrong magnetic order, or give one to a crystal that really has none."], "caution": "Some of these results are doubtful; see the notes after them.", "values": {"sites": {"Ba1": {"Vzz_1e21_V_per_m2": -15.2, "asymmetry": 0.35, "isotope": "137Ba", "quadrupole_coupling_size_MHz": 87.0, "highest_NQR_line_MHz": 44.4}, "Ba2": {"Vzz_1e21_V_per_m2": 9.49, "asymmetry": 0.76, "isotope": "137Ba", "quadrupole_coupling_size_MHz": 54.1, "highest_NQR_line_MHz": 29.6}, "Ba3": {"Vzz_1e21_V_per_m2": 4.07, "asymmetry": 0.77, "isotope": "137Ba", "quadrupole_coupling_size_MHz": 23.2, "highest_NQR_line_MHz": 12.7}, "Ba4": {"Vzz_1e21_V_per_m2": -10.9, "asymmetry": 0.51, "isotope": "137Ba", "quadrupole_coupling_size_MHz": 62.4, "highest_NQR_line_MHz": 32.5}, "Y": {"Vzz_1e21_V_per_m2": -5.08, "asymmetry": 0.56}, "Fe1": {"Vzz_1e21_V_per_m2": -7.32, "asymmetry": 0.46}, "Fe2": {"Vzz_1e21_V_per_m2": -6.42, "asymmetry": 0.52}, "O1": {"Vzz_1e21_V_per_m2": 4.58, "asymmetry": 0.03, "Vzz_axis": "towards a neighbouring Fe", "isotope": "17O", "quadrupole_coupling_size_MHz": 2.84, "highest_NQR_line_MHz": 0.851}, "O2": {"Vzz_1e21_V_per_m2": 2.59, "asymmetry": 0.87, "Vzz_axis": "at 17° to its shortest bond (to Fe)", "isotope": "17O", "quadrupole_coupling_size_MHz": 1.6, "highest_NQR_line_MHz": 0.433}, "O3": {"Vzz_1e21_V_per_m2": 1.77, "asymmetry": 0.83, "Vzz_axis": "at 17° to its shortest bond (to Fe)", "isotope": "17O", "quadrupole_coupling_size_MHz": 1.09, "highest_NQR_line_MHz": 0.297}, "O4": {"Vzz_1e21_V_per_m2": 1.51, "asymmetry": 0.46, "Vzz_axis": "towards a neighbouring Fe", "isotope": "17O", "quadrupole_coupling_size_MHz": 0.935, "highest_NQR_line_MHz": 0.27}, "O5": {"Vzz_1e21_V_per_m2": 1.88, "asymmetry": 0.49, "Vzz_axis": "towards a neighbouring Fe", "isotope": "17O", "quadrupole_coupling_size_MHz": 1.16, "highest_NQR_line_MHz": 0.334}, "O6": {"Vzz_1e21_V_per_m2": 2.04, "asymmetry": 0.77, "Vzz_axis": "at 17° to its shortest bond (to Fe)", "isotope": "17O", "quadrupole_coupling_size_MHz": 1.26, "highest_NQR_line_MHz": 0.347}, "O7": {"Vzz_1e21_V_per_m2": 2.13, "asymmetry": 0.28, "Vzz_axis": "at 31° to its shortest bond (to Fe)", "isotope": "17O", "quadrupole_coupling_size_MHz": 1.32, "highest_NQR_line_MHz": 0.391}, "O8": {"Vzz_1e21_V_per_m2": 2.13, "asymmetry": 0.13, "Vzz_axis": "at 24° to its shortest bond (to Fe)", "isotope": "17O", "quadrupole_coupling_size_MHz": 1.32, "highest_NQR_line_MHz": 0.394}}}, "structure": {"cell": {"a": 8.047, "b": 5.989, "c": 18.468, "beta": 91.18}, "sites": [["Ba", "2e", 0, 0.2137, 0.25], ["Ba", "2f", 0.5, 0.1651, 0.25], ["Ba", "4g", 0.0252, 0.2512, 0.5892], ["Ba", "4g", 0.4982, 0.2539, 0.5773], ["Y", "4g", 0.2461, 0.2473, 0.409], ["Fe", "4g", 0.2301, 0.2797, 0.7653], ["Fe", "4g", 0.2452, 0.2453, 0.0601], ["O", "2e", 0, 0.7048, 0.25], ["O", "4g", 0.0417, 0.2678, 0.1094], ["O", "4g", 0.2309, 0.4809, 0.991], ["O", "4g", 0.2326, 0.016, 0.5033], ["O", "4g", 0.2519, 0.0607, 0.8391], ["O", "4g", 0.2744, 0.4391, 0.3049], ["O", "4g", 0.3067, 0.1616, 0.6802], ["O", "4g", 0.4715, 0.2584, 0.0891]], "relaxed_in": "r²SCAN+U (U = 2.5 eV on Fe)", "starting_structure": "a calculated one from the Materials Project"}, "ground_state": {"method": "r²SCAN+U", "program": "dft", "energy_above_hull_meV_per_atom": 0, "magnetic_order": "antiferromagnetic"}, "notes_on_the_results": {"notes": ["By Löwdin's projections, O1's p orbital along the axis of Vzz holds 1.64 electrons, and the two across it 1.73 each on average; O2's p orbital along the axis of Vzz holds 1.66 electrons, and the two across it 1.71 each on average; O7's p orbital along the axis of Vzz holds 1.67 electrons, and the two across it 1.70 each on average. These counts move charge from anions to cations, so they compare only between sites with like neighbours, and to about 0.03 electron. In our tests an imbalance of under 0.2 electron followed the gradient poorly.", "Where the asymmetry is near 1, Vzz's sign and axis say little."]}, "run_times": {"this_property": ["r²SCAN+U single point with electric field gradients (108 atoms, 24 k-points, spin-polarised): 7.7 min on 16 vCPUs (AMD EPYC).", "r²SCAN+U single point (108 atoms, 24 k-points, spin-polarised): 5.3 min on 32 vCPUs (AMD EPYC).", "Together these used 4.9 vCPU-hours."]}}